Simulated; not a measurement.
{"film": "amorphous InGaZnO₄", "defect": "an oxygen vacancy", "method": "Plane-wave PAW DFT in VASP 6.6.1, with the potentials In_d, Ga_d_GW, Zn, O and H, at 450 eV, in a periodic amorphous cell of about 72 metal atoms, made self-consistent at the one k-point (¼, ¼, ¼). Each run begins with a rough one in PBEsol, which in a charged cell gives a BRMIX warning, as it starts from neutral atoms. Every run is a single point at a structure that r²SCAN relaxed in our DFT code, in a cell that a learned potential had quenched. A defect's structure is a minimum from a search about one site. It needn't be the lowest there, nor its charge the stable one. The cell has one defect for about 100 O, and a uniform background cancels any charge. Its O are matched to the perfect film's by the least movement, which also names any vacant site, and a distance from the defect is from the nearest of that site and its H. The O K edge is the absorption of X-rays by one O's 1s electron, in the dipole approximation, as the mean of three polarisations. The cell is made self-consistent, without spin, with a whole 1s electron or half of one taken from that O and from the cell, in the meta-GGA r²SCAN or LAK. With that density held, the empty levels are found at four special k-points. A line's energy is its level, plus the cost in total energy of the whole hole in the same functional, plus one constant for each method, which puts crystalline ZnO's highest peak at 537.6 eV, the median of seven published spectra, which span 1.1 eV. Lines are Gaussians, 1 eV wide at half height, and there are no vibrations or excitations of a second electron. Everything is for 528 to 548 eV. The edge is where the cross-section first reaches 0.25 Mb, the mean energy is weighted by it, and a peak is a maximum that stands out by 3% of the highest. An initial-state shift is the depth of r²SCAN's 1s level with no hole, less the mean in the perfect cell. For that, the levels of the half of the atoms that lie furthest from the defect are aligned with the perfect cell's. The O is the hydroxyl's, or at a vacancy the one within 4 Å whose level the vacancy changes most, up or down. It's compared with the O at the same site of the perfect film. A film's spectrum would be the mean over all its O. The initial-state shifts aren't corrected for the charged defect's periodic images or background. In, Ga and Zn count as bonded to O within 2.65, 2.35 and 2.5 Å, and to H within 2.45, 2.2 and 2.25, and H to O within 1.3.", "film's_making": "The film is modelled by 8 cubic, periodic and stoichiometric cells of 168 atoms, with no surface and no hydrogen of their own. A learned potential cooled each from a melt, at 10 K/ps from 1,900 to 700 K, at no pressure. r²SCAN relaxed the cells to zero pressure, though a cube keeps a shear stress of about 1 GPa, and aged them: it put a vacancy (neutral, and +2) or a proton at each O, or a hydride beside each metal atom, relaxed, undid that and relaxed again, and kept any form that was over 0.04 eV lower with no O–O or metal–metal bond. A wider search can still find lower ones. A sputtered or ALD film isn't made so, and its structure may differ.", "known_errors": "At three sites in r²SCAN with a whole hole, a 3×3×3 mesh in place of the four k-points changed the cross-section by 1% on average, and moved the edge and peaks by at most 0.1 eV, though a faint peak can come or go. No larger cell was tried, and no second code has repeated a spectrum.", "lab_check": "Six measured peaks of crystalline β-Ga₂O₃, In₂O₃ and Mg(OH)₂ were compared with our nearest ones. On the scale that we had fixed beforehand, from the highest peaks of ZnO and MgO, r²SCAN's with a whole hole were 1.0 eV off on average, or 30% of the peaks' spacing, which misses our bar of 15%. That matched different peaks of MgO, so after seeing the spectra we set the scale here on ZnO alone. On it the miss is 0.5 eV (15%) with a whole hole in either functional, which is no fresh test. Half a hole does as well on the oxides, but gives no separate first peak in the hydroxide. The heights weren't checked, and we found no measured spectrum of a film like these or of a defect.", "series": "O K edges: oxygen vacancies in amorphous InGaZnO₄", "cell": {"name": "cell 4, site 106", "atoms_with_no_defect": "In24 Ga24 Zn24 O96", "side_Å": 12.96, "film's_density_g/cm³": 5.84}, "charge": "+2", "metals_about_the_vacant_site_in_the_perfect_film": "GaZn2", "atoms_within_4_Å_of_the_defect_or_described_below,_by_their_numbers_in_this_cell,_xyz_in_Å": "the vacant site: 0.00 0.00 0.00; Zn 60: 2.42 -0.40 -0.99; O 105: 1.74 1.18 -1.67; Zn 52: -1.85 -2.01 -0.35; Zn 71: -1.63 0.97 -2.13; Ga 36: -0.87 2.72 0.51; O 72: -2.62 -0.51 -1.23; O 140: -1.06 1.90 2.11; O 89: -1.36 2.54 -1.19; O 102: 1.59 -1.83 -2.03; O 128: -0.32 -0.04 -3.26; O 134: 0.59 -0.81 3.30; O 112: 0.91 3.33 0.34; O 101: -1.74 -2.70 1.35; Ga 43: 0.06 -1.89 -2.96; Ga 34: 2.16 2.73 -0.91; O 149: 2.02 1.73 2.47; O 142: 3.58 -0.63 0.62; O 103: -1.23 -2.86 -1.98; Ga 30: -0.70 -2.10 3.13; In 22: 0.39 1.22 3.69", "O": "atom 72", "is": "the most changed O within 4 Å", "neighbours_(and_how_many_O_each_metal_has)": "Ga at 1.87 Å (4 O), Zn at 1.90 Å (3 O), Zn at 1.99 Å (4 O), In at 2.36 Å (5 O)", "from_the_defect_Å": 2.94, "in_the_perfect_film": "Ga at 1.82 Å (4 O), Zn at 1.95 Å (4 O), Zn at 1.98 Å (4 O), In at 2.48 Å (5 O)", "moved_from_there_Å": 0.13, "initial-state_shift_in_r²SCAN_eV": 0.84, "of_which_the_change_from_the_perfect_film_eV": 0.71, "absorption_in_the_perfect_film": {"cross-section_in_Mb_at_every_0.5_eV_from_528_eV": {"r²SCAN, whole hole": "0.00 0.00 0.00 0.00 0.00 0.01 0.04 0.10 0.19 0.33 0.58 0.82 0.88 0.86 0.92 1.00 1.02 0.89 0.73 0.70 0.75 0.79 0.67 0.52 0.53 0.60 0.57 0.54 0.54 0.55 0.52 0.42 0.33 0.29 0.30 0.32 0.32 0.32 0.30 0.28 0.29", "r²SCAN, half a hole": "0.00 0.00 0.00 0.00 0.00 0.02 0.06 0.12 0.21 0.35 0.50 0.65 0.81 0.87 0.91 1.02 1.10 1.02 0.90 0.87 0.99 0.96 0.73 0.68 0.82 0.80 0.68 0.66 0.71 0.72 0.64 0.51 0.41 0.38 0.39 0.39 0.39 0.36 0.34 0.33 0.33", "LAK, whole hole": "0.00 0.00 0.00 0.00 0.00 0.01 0.05 0.11 0.20 0.35 0.61 0.79 0.83 0.86 0.95 1.00 0.97 0.82 0.68 0.67 0.72 0.74 0.62 0.50 0.52 0.58 0.55 0.53 0.53 0.54 0.50 0.41 0.32 0.29 0.31 0.32 0.32 0.31 0.28 0.27 0.27"}, "peaks_in_eV_(and_Mb)": {"r²SCAN, whole hole": "535.8 (1.03), 538.4 (0.79), 540.5 (0.60), 545.9 (0.32)", "r²SCAN, half a hole": "536.0 (1.10), 538.2 (1.02), 540.2 (0.84), 542.3 (0.73)", "LAK, whole hole": "535.6 (1.00), 538.3 (0.75), 540.5 (0.58)"}, "edge_eV": {"r²SCAN, whole hole": 532.25, "r²SCAN, half a hole": 532.17, "LAK, whole hole": 532.21}, "mean_energy_eV": {"r²SCAN, whole hole": 538.61, "r²SCAN, half a hole": 538.95, "LAK, whole hole": 538.57}}, "absorption_with_the_defect": {"cross-section_in_Mb_at_every_0.5_eV_from_528_eV": {"r²SCAN, whole hole": "0.00 0.00 0.00 0.00 0.00 0.00 0.01 0.04 0.11 0.26 0.58 0.99 1.20 1.11 0.92 0.87 0.88 0.86 0.72 0.56 0.55 0.61 0.73 0.73 0.58 0.55 0.63 0.66 0.59 0.50 0.50 0.48 0.37 0.30 0.29 0.31 0.31 0.30 0.29 0.28 0.28", "r²SCAN, half a hole": "0.00 0.00 0.00 0.00 0.00 0.00 0.02 0.06 0.14 0.29 0.55 0.78 0.95 1.08 1.07 1.06 1.05 0.99 0.82 0.69 0.69 0.82 0.92 0.80 0.70 0.76 0.83 0.79 0.70 0.70 0.70 0.56 0.43 0.39 0.39 0.39 0.37 0.36 0.34 0.32 0.31", "LAK, whole hole": "0.00 0.00 0.00 0.00 0.00 0.00 0.02 0.06 0.15 0.36 0.70 0.97 1.05 0.99 0.90 0.87 0.86 0.82 0.66 0.52 0.52 0.60 0.70 0.69 0.56 0.56 0.63 0.64 0.57 0.48 0.48 0.46 0.36 0.30 0.29 0.30 0.30 0.29 0.29 0.28 0.26"}, "peaks_in_eV_(and_Mb)": {"r²SCAN, whole hole": "534.1 (1.21), 539.2 (0.76), 541.4 (0.66)", "r²SCAN, half a hole": "534.7 (1.09), 539.0 (0.92), 541.1 (0.83)", "LAK, whole hole": "534.0 (1.05), 539.2 (0.72), 541.3 (0.65)"}, "edge_eV": {"r²SCAN, whole hole": 532.48, "r²SCAN, half a hole": 532.39, "LAK, whole hole": 532.29}, "mean_energy_eV": {"r²SCAN, whole hole": 538.61, "r²SCAN, half a hole": 538.96, "LAK, whole hole": 538.56}}, "change_from_the_perfect_film_eV": {"edge": {"r²SCAN, whole hole": 0.23, "r²SCAN, half a hole": 0.22, "LAK, whole hole": 0.08}, "mean energy": {"r²SCAN, whole hole": 0.0, "r²SCAN, half a hole": 0.01, "LAK, whole hole": -0.01}}, "run_times": ["r²SCAN ground state, with core levels and field gradients, in VASP, 2 runs (167 to 168 atoms): 695 to 1,881 s each on 16 vCPUs (AMD EPYC, Intel Xeon).", "r²SCAN single point with a core hole, and its absorption at that density, in VASP, 2 runs (167 to 168 atoms): 1,428 to 2,882 s each on 16 vCPUs (AMD EPYC).", "r²SCAN single point with half a core hole, and its absorption at that density, in VASP, 2 runs (167 to 168 atoms): 2,457 to 3,476 s each on 16 vCPUs (AMD EPYC, Intel Xeon).", "LAK single point with a core hole, and its absorption at that density, in VASP, 2 runs (167 to 168 atoms): 2,066 to 3,560 s each on 16 vCPUs (AMD EPYC, Intel Xeon).", "LAK ground state, with core levels and field gradients, in VASP, 2 runs (167 to 168 atoms): 911 to 1,277 s each on 16 vCPUs (AMD EPYC)."]}